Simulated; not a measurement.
{"formula": "Ca4HfNb3N8", "space_group": "R-3m", "property": "orbital make-up of the electronic states", "method": {"name": "r²SCAN, with Löwdin's projections of the states", "program": "our DFT code", "known_error": "In our tests on 61 crystals, our DFT code and VASP agreed within 0.05 eV on a centre and 1 point on a share nine times in ten, but another choice of orbitals often changes a share by 10 to 60% of itself, and typically moves a centre by 0.1 eV, or by 0.3 for an early metal's d and 0.7 for a metal's p."}, "notes": ["Our DFT code projects the states on free atoms' orbitals, made orthogonal by Löwdin's method, and our own script averages over energy, so counts and shares are approximate.", "A shell's centre is the mean energy of the middle 80% of its filled states, over all its element's atoms, and its marks are the means around their 10% and 90% points. Its count includes its share of the bonds, so a formally empty shell has one too.", "What a shell has below the lowest energy that is counted, as in the 2s bands of N, O and F, is left out, so its count can be short.", "Energies are from the Fermi level, and states are counted down to −12 eV. A shell may have gaps between its marks, so its centre is a mean and needn't be a level. Weight in a distant band can pull a mark far out, and the centre too.", "Densities of states are of both spins, and are converged to about 5%, except beside narrow peaks and in dips. Those at the Fermi level are averaged over about 0.1 eV, so beside a steep edge they take in its tail.", "The rest of the states lies in shells that aren't named, such as most elements' outer s, or in no orbital, as between the atoms. Most metals' empty p shells aren't projected on, so their neighbours' counts and shares take in part of that weight.", "The empty d shell of Ca is projected on for the shares, and not for the counts.", "The d shell of Ca is wide enough to take in part of the neighbours' states, so its weight at the Fermi level can be too high.", "These states are calculated without spin–orbit coupling, which would split Hf 5d."], "structure": {"cell": {"a": 6.397, "c": 16.655}, "sites": [["Ca", "3a", 0, 0, 0], ["Ca", "9e", 0.5, 0, 0], ["Hf", "3b", 0, 0, 0.5], ["Nb", "9d", 0.5, 0, 0.5], ["N", "6c", 0, 0, 0.2383], ["N", "18h", 0.1646, 0.8354, 0.0956]], "relaxed_in": "r²SCAN", "starting_structure": "a calculated one from the Alexandria database"}, "values": {"filled_shells": {"Hf 5d": {"electrons_per_atom": 2.1, "centre_eV": -4.68, "lower_mark_eV": -6.1, "upper_mark_eV": -2.2}, "Nb 4d": {"electrons_per_atom": 3.1, "centre_eV": -4.46, "lower_mark_eV": -6.2, "upper_mark_eV": -0.5}, "N 2p": {"electrons_per_atom": 4.4, "centre_eV": -4.25, "lower_mark_eV": -5.9, "upper_mark_eV": -2.7}}, "states_at_the_fermi_level_per_eV_per_atom": 0.3, "mean_states_per_eV_per_atom_in_ranges_from_the_fermi_level": {"−1.5 to 0 eV": 0.13, "−0.3 to 0 eV": 0.26, "0 to 0.3 eV": 0.33, "0 to 1.5 eV": 0.36}, "shares_at_the_fermi_level_percent": {"Nb 4d": 56, "N 2p": 22, "Ca 3d": 13, "Hf 5d": 5, "the rest": 4}, "states_at_the_fermi_level_per_eV_per_atom_of_its_element": {"Ca 3d": 0.15, "Hf 5d": 0.25, "Nb 4d": 0.89, "N 2p": 0.13}}, "ground_state": {"method": "r²SCAN", "program": "our DFT code", "energy_above_hull_meV_per_atom": 19, "magnetic_order": "none"}, "notes_on_the_results": {"notes": ["Within 1.5 eV of the Fermi level the density of states, per eV and atom and averaged over about 0.1 eV, is highest (0.52) at +0.55 eV. Unaveraged, it is under 0.002, as in a gap or a very light band, from about −1.82 to −1.47 eV."]}, "run_times": {"this_property": ["Our DFT code, r²SCAN single point with density of states, 2 runs (16 atoms, 7×7×7 k-mesh, 13×13×13 k-mesh for the density of states): 27 to 29 s each on 16 vCPUs (AMD EPYC).", "Of these, the runs added for the analysis of the shells (methods run: r²SCAN) used 7.2 vCPU-minutes.", "Of these, the runs added for the analysis of the Fermi level (methods run: r²SCAN) used 7.7 vCPU-minutes.", "A calculation may also rest on runs that weren't added for it."]}}